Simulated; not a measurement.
{"formula": "V2Rh9Al", "space_group": "P4/mmm", "property": "electric field gradients and quadrupole couplings", "method": {"name": "r²SCAN", "program": "dft", "known_error": "In our tests on 74 crystals, 83 quadrupole couplings of various elements lay typically 10% from the measured ones, and within 25% four times in five, though small ones can be far off."}, "notes": ["The gradients are for atoms at rest. Vzz is the tensor's principal value of largest size. A coupling is the size of eQVzz/h, for the isotope's tabulated quadrupole moment Q (Stone, IAEA, INDC(NDS)-0833, 2021). A site's number counts its element's sites in the structure's order."], "caution": "Some of these results are doubtful; see the notes after them.", "values": {"sites": {"V": {"Vzz_1e21_V_per_m2": 0.3, "asymmetry": 0.0, "isotope": "51V", "quadrupole_coupling_size_MHz": 0.377, "highest_NQR_line_MHz": 0.081}, "Rh1": {"Vzz_1e21_V_per_m2": -1.97, "asymmetry": 0.0}, "Rh2": {"Vzz_1e21_V_per_m2": -2.24, "asymmetry": 0.35}, "Rh3": {"Vzz_1e21_V_per_m2": -2.78, "asymmetry": 0.0}, "Rh4": {"Vzz_1e21_V_per_m2": -3.11, "asymmetry": 0.2}, "Al": {"Vzz_1e21_V_per_m2": 0.3, "asymmetry": 0.0, "Vzz_axis": "along c", "isotope": "27Al", "quadrupole_coupling_size_MHz": 1.07, "highest_NQR_line_MHz": 0.32}}}, "structure": {"cell": {"a": 3.783, "c": 11.344}, "sites": [["V", "2g", 0, 0, 0.3281], ["Rh", "1c", 0.5, 0.5, 0], ["Rh", "2e", 0, 0.5, 0.5], ["Rh", "2h", 0.5, 0.5, 0.336], ["Rh", "4i", 0, 0.5, 0.1718], ["Al", "1a", 0, 0, 0]], "relaxed_in": "r²SCAN", "starting_structure": "a calculated one from the Alexandria database"}, "ground_state": {"method": "r²SCAN", "program": "dft", "energy_above_hull_meV_per_atom": 22, "magnetic_order": "none"}, "notes_on_the_results": {"notes": ["By Löwdin's projections, Al's p orbital along the axis of Vzz holds 0.77 electrons, and the two across it 0.74 each on average. These counts move charge from anions to cations, so they compare only between sites with like neighbours, and to about 0.03 electron. In our tests an imbalance of under 0.2 electron followed the gradient poorly.", "At V, Rh1, Rh2, Rh3 and Rh4, a coarser mesh of k-points may change the gradient by up to a quarter, or by 0.04 × 10²¹ V/m² where it is small."]}, "run_times": {"this_property": ["r²SCAN single point with electric field gradients (12 atoms, 1,152 k-points): 15 s on 16 vCPUs (AMD EPYC).", "r²SCAN single point with electric field gradients (12 atoms, 486 k-points): 24 s on 4 vCPUs (AMD EPYC).", "r²SCAN single point (12 atoms, 486 k-points): 30 s on 4 vCPUs (AMD EPYC).", "Together these used 7.6 vCPU-minutes."]}}